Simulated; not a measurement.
{"formula": "BiAlSbO6", "space_group": "P-31c", "property": "electric field gradients and quadrupole couplings", "method": {"name": "r²SCAN", "program": "dft", "known_error": "In our tests on 74 crystals, 83 quadrupole couplings of various elements lay typically 10% from the measured ones, and within 25% four times in five, though small ones can be far off."}, "notes": ["The gradients are for atoms at rest. Vzz is the tensor's principal value of largest size. A coupling is the size of eQVzz/h, for the isotope's tabulated quadrupole moment Q (Stone, IAEA, INDC(NDS)-0833, 2021, and for Bi arXiv:2503.19488). The gradients are calculated with harder PAW data than usual, which can change the gradients at elements other than Bi by about a tenth.", "Spin–orbit coupling is left out, which can move the gradients at and beside Bi and Sb. In our tests it moved some heavy elements' by next to nothing, and Bi's in Bi₂Se₃ by over half.", "The remaining notes are on the crystal's structure and ground state.", "By the formula's charges, its Bi or Sb has a partly filled s shell, so in the real crystal those ions may split into two valences and open a gap. In our tests BaBiO₃, SrBiO₃ and BiO₂ were metals with one Bi site, but had gaps in lower forms with two."], "caution": "Some of these results are doubtful; see the notes after them.", "values": {"sites": {"Bi": {"Vzz_1e21_V_per_m2": -7.35, "asymmetry": 0.0, "Vzz_axis": "along c", "isotope": "209Bi", "quadrupole_coupling_size_MHz": 75.0, "highest_NQR_line_MHz": 12.5}, "Al": {"Vzz_1e21_V_per_m2": 0.65, "asymmetry": 0.0, "isotope": "27Al", "quadrupole_coupling_size_MHz": 2.32, "highest_NQR_line_MHz": 0.695}, "Sb": {"Vzz_1e21_V_per_m2": 6.29, "asymmetry": 0.0, "isotope": "121Sb", "quadrupole_coupling_size_MHz": 82.5, "highest_NQR_line_MHz": 24.8}, "O": {"Vzz_1e21_V_per_m2": -10.2, "asymmetry": 0.83, "isotope": "17O", "quadrupole_coupling_size_MHz": 6.32, "highest_NQR_line_MHz": 1.72}}}, "structure": {"cell": {"a": 5.117, "c": 9.436}, "sites": [["Bi", "2b", 0, 0, 0], ["Al", "2c", "1/3", "2/3", 0.25], ["Sb", "2d", "2/3", "1/3", 0.25], ["O", "12i", 0.0106, 0.368, 0.1392]], "relaxed_in": "r²SCAN", "starting_structure": "a calculated one from the Alexandria database"}, "ground_state": {"method": "r²SCAN", "program": "dft", "energy_above_hull_meV_per_atom": 70, "magnetic_order": "none"}, "notes_on_the_results": {"notes": ["By Löwdin's projections, Bi's p orbital along the axis of Vzz holds 0.52 electrons, and the two across it 0.49 each on average. These counts move charge from anions to cations, so they compare only between sites with like neighbours, and to about 0.03 electron. In our tests an imbalance of under 0.2 electron followed the gradient poorly.", "At Al, Sb and O, a coarser mesh of k-points may change the gradient by up to a quarter, or by 0.04 × 10²¹ V/m² where it is small.", "Where the asymmetry is near 1, Vzz's sign and axis say little."]}, "run_times": {"this_property": ["r²SCAN single point with electric field gradients, 2 runs (18 atoms, 800 eV cutoff): 19 s (600 k-points) and 30 s (1,183 k-points) on 16 vCPUs (AMD EPYC).", "r²SCAN single point (18 atoms, 600 k-points): 11 s on 16 vCPUs (AMD EPYC).", "Together these used 16 vCPU-minutes."]}}